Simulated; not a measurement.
{"property": "core-level binding energies and their shifts (XPS)", "surface": "hydroxylated monoclinic HfO₂(-111), with 2.3 terminal OH, 2.3 bridging OH and 2.3 H₂O per nm²", "species": "AcOH (acetic acid), after a reaction on the surface. It is split into C2H3O2 (bonded to the surface's Hf) and H (bonded to the surface's O). Within the adsorbate 1 O–H bond opened.", "structure_from": "r²SCAN+rVV10 in our DFT code relaxed it, after a search with a learned potential. That search was for the whole adsorbate and met this product on the way, so other products may lie lower, and the barrier to it wasn't calculated. In that functional it lies at -1.80 eV from the clean slab and the free adsorbate.", "series": ["Core levels of the products of the adsorption of AcOH on monoclinic HfO₂(-111), changing how the surface is ended"], "slab": "The slab was cut from the bulk crystal, with 3 trilayers, of which the lowest is held. Water was partly split on it, at places that were sought with the learned potential PET-MAD and ranked in r²SCAN+rVV10. Its back has the same ending, which is held too. Here its cell has 28 H, 86 O, 36 Hf and 2 C in all, on 1.31 nm², which makes 0.76 of the added species per nm².", "definition": "A binding energy is the energy that takes one electron out of that atom's core shell, with the other electrons relaxed and the nuclei held, as in the main line of an X-ray photoelectron spectrum (XPS). It counts from the clean face's vacuum level, with the substrate's own lines held where they are on the clean face, as spectra are aligned in practice. A measured spectrum counts from the sample's Fermi level, and so lies several eV lower, so it's the distances between the lines here, the substrate's included, that compare with one. A shift is this line less the other, so that a positive one is a higher binding energy. Its initial-state part is the change in the depth of the shell's Kohn–Sham level without a hole, and its final-state part is the rest, which is negative where the hole is better screened. Satellites, multiplets and vibrations are left out.", "method": "Plane-wave PAW DFT in VASP 6.6.1, in r²SCAN, HSE06 and PBEsol, all on that one structure, with a cutoff of 450 eV, real-space projectors, Gaussian smearing of 0.05 eV, the Γ point, and the Coulomb kernel cut off across the vacuum. The PAW files are H, O, Hf_sv_GW and C. Each energy is the difference of two self-consistent total energies, with and without the hole (ΔSCF). The hole is spherical and has no spin, and the rest of the core is frozen. The runs have no spin. The electron leaves the slab. Our own classical correction turns the thin slab, with a hole in every cell, into a thick solid with one hole. It treats the hole as a charge in a layered dielectric (after Komsa and Pasquarello, Phys. Rev. Lett. 110, 095505, 2013), whose permittivity is the slab's own answer to a field in r²SCAN. With a hole the bands' fillings are held, with few or no empty bands, so VASP's warnings of too few bands and of their order are expected. The energy is minimised until a step gains under 3 meV, or for at most 16 steps (twice, if those still gain over 30), in PBEsol from the ground state's orbitals, and then in each other functional from the last one's. That aims at the state which grows out of the ground state, though where the hole pulls an empty level down, electrons can drift into it. Charges are Bader's, from critic2, and count the hole's own. They're only a rough guide to a shift, since a hole makes its atom's basin swell, and the border between two atoms of one element moves easily. So a species' gain of Bader electrons overstates what the hole draws from the slab, most of all where its atom is bonded to the surface. A bond here is a distance within about 0.4 Å of the sum of two covalent radii.", "scale": "The calculation gives only differences, so each functional is made to match one measured line of each element, which no shift depends on: O 1s at 539.9 eV in H2O gas (as given by Ozaki et al., 2016); C 1s at 290.84 eV in CH4 gas (as given by Wang and Chong, 2025); Hf 4f7/2 at 14.2 eV from the Fermi level in hafnium (as given by the X-Ray Data Booklet), with HSE06 made to match r²SCAN on HfCl4 gas instead. ", "known_errors": "Our lab check was on OH, water and small molecules on oxides, half of them on TiO₂. r²SCAN missed 14 measured shifts between two lines of one element in one sample by 0.30 eV on average, or 11% of their mean size (HSE06 by 0.31 eV and PBEsol by 0.29 eV), and by 1.1 at most, and had the right sign in 14 of the 14 of 0.2 eV or more. It missed 4 distances between lines of unlike elements by 0.34 eV on average, or 0.16% (HSE06 by 0.26 eV and PBEsol by 0.53 eV), and by 0.5 at most. That met our own marks. It had no case like this one, with such a species on this sort of substrate, so these values' errors may be larger. A transition metal's own line in a compound is less sure: r²SCAN missed 6 measured shifts of Ti, Cr, Fe and Co between gases by 0.45 eV on average, or 18% (HSE06 by 0.30 eV). The scale of Hf is set in a metallic crystal, and carries over to other materials less well. On such scales r²SCAN's binding energies of gases were off from measurements by -0.1 to +0.1 eV for Sn, -1.2 to -0.3 eV for Ti, -1.1 to -0.3 eV for Cr, +0.3 to +0.4 eV for Fe and +0.2 to +0.9 eV for Co (at most 0.3%), and no other element was tested. A distance between such a line and another element's has that error too, and shifts between like compounds should be surer. On the molecules by which we chose the PAW files, r²SCAN's shifts differed on average from those of all-electron PySCF, whose whole core relaxes, by 0.03 eV for O (2%; 8 molecules; 0.05 eV in the final-state part alone), 0.05 eV for C (1%; 10 molecules; 0.03 eV in the final-state part alone) and 0.04 eV for Hf (2%; 3 molecules; 0.25 eV in the final-state part alone). In tests on a few insulators and semiconductors, a line moved by 0.03 eV on average and 0.16 at most with the holes twice as far apart, at the same coverage (21 holes, in PBEsol); by 0.03 eV on average and 0.10 at most with a thicker slab (9 holes, in PBEsol); by 0.01 eV on average and 0.08 at most with a finer k-mesh (15 holes, in PBEsol); by 0.03 eV on average and 0.13 at most with a cutoff of 600 eV and exact projectors (9 holes, in r²SCAN). Between our thin slabs of one compound, the distance of the substrate's own lines from each other varies by up to about 0.4 eV (0.7 in SrTiO₃). No shift of a surface species from a free molecule was checked against measurements, and such a one also has the error of the face's vacuum level. The lines are for this coverage, and include the field of the species in the other cells. In three PBEsol tests outside metals, a quarter of the coverage moved a line by 0.14 to 0.37 eV, or 14 to 27% of the species' change to the vacuum level. A line also depends on its structure: bonds 0.02 Å shorter moved one molecule's Hf 4f by 0.22 eV.", "substrate": {"about": "Its own lines are of a hole on one atom near the clean slab's middle, which is only 5 Å under its outermost atoms, moved by their initial-state shifts to the mean of that element's atoms there.", "binding_energy_eV": {"Hf 4f7/2": {"r²SCAN": 20.85, "HSE06": 20.83, "PBEsol": 20.5}, "O 1s": {"r²SCAN": 534.74, "HSE06": 534.72, "PBEsol": 534.89}}, "standard_deviation_of_those_atoms'_levels_in_r²SCAN_eV": {"Hf": 0.04, "O": 0.27}, "electronic_permittivity_in_the_slab's_middle_in_r²SCAN": 4.5, "change_of_the_vacuum_level_from_the_clean_face's_in_r²SCAN_eV": -0.16}, "lines": [{"line": "O 1s", "atom": "O1", "which_is": "O in C2H3O2, bonded to C, and to Hf of the surface", "atoms_like_it_with_itself": 1, "bond_lengths_ang": {"C": [1.27], "surface Hf": [2.14]}, "height_over_the_clean_face's_outermost_heavy_atom_ang": 0.2, "binding_energy_eV": {"r²SCAN": 536.62, "HSE06": 536.59, "PBEsol": 536.68}, "shifts": [{"from": "the substrate's own line", "eV": {"r²SCAN": 1.89, "HSE06": 1.86, "PBEsol": 1.8}, "initial-state_part_in_r²SCAN_eV": 0.82, "final-state_part_in_r²SCAN_eV": 1.07}, {"from": "free AcOH's O bonded to C", "eV": {"r²SCAN": -1.56, "HSE06": -1.61, "PBEsol": -1.58}, "initial-state_part_in_r²SCAN_eV": 0.27, "final-state_part_in_r²SCAN_eV": -1.83}], "in_r²SCAN": {"bader_charge_without_and_with_the_hole_e": [-1.26, -0.74], "species'_gain_of_bader_electrons_with_the_hole": 0.2, "correction_for_the_hole's_images_already_included_eV": 2.71}}, {"line": "C 1s", "atom": "C2", "which_is": "C in C2H3O2, bonded to 2 O and C", "atoms_like_it_with_itself": 1, "bond_lengths_ang": {"O": [1.26, 1.27], "C": [1.5]}, "height_over_the_clean_face's_outermost_heavy_atom_ang": 1.1, "doubt": "Its energy was slow to settle, probably as electrons drifted into a level that the hole pulls down. So every functional's value may include some or all of that transfer, and a measured line may be split, or lie higher. ", "binding_energy_eV": {"r²SCAN": 293.54, "HSE06": 293.81, "PBEsol": 293.41}, "shifts": [{"from": "free AcOH's C bonded to 2 O and C", "eV": {"r²SCAN": -1.72, "HSE06": -1.67, "PBEsol": -1.76}, "initial-state_part_in_r²SCAN_eV": 0.07, "final-state_part_in_r²SCAN_eV": -1.79}], "in_r²SCAN": {"bader_charge_without_and_with_the_hole_e": [1.65, 0.47], "species'_gain_of_bader_electrons_with_the_hole": 0.23, "correction_for_the_hole's_images_already_included_eV": 2.78}}, {"line": "O 1s", "atom": "O3", "which_is": "O in C2H3O2, bonded to C", "atoms_like_it_with_itself": 1, "bond_lengths_ang": {"C": [1.26]}, "hydrogen_bonds": ["accepted from O, 1.63 Å from the H", "accepted from O, 2.06 Å from the H", "accepted from O, 1.87 Å from the H"], "height_over_the_clean_face's_outermost_heavy_atom_ang": 1.1, "binding_energy_eV": {"r²SCAN": 536.67, "HSE06": 536.64, "PBEsol": 536.76}, "shifts": [{"from": "the substrate's own line", "eV": {"r²SCAN": 1.94, "HSE06": 1.92, "PBEsol": 1.87}, "initial-state_part_in_r²SCAN_eV": 0.78, "final-state_part_in_r²SCAN_eV": 1.16}, {"from": "free AcOH's O bonded to C", "eV": {"r²SCAN": -1.51, "HSE06": -1.56, "PBEsol": -1.5}, "initial-state_part_in_r²SCAN_eV": 0.23, "final-state_part_in_r²SCAN_eV": -1.74}], "in_r²SCAN": {"bader_charge_without_and_with_the_hole_e": [-1.25, -0.72], "species'_gain_of_bader_electrons_with_the_hole": 0.19, "correction_for_the_hole's_images_already_included_eV": 2.78}}, {"line": "C 1s", "atom": "C4", "which_is": "C in C2H3O2, bonded to 3 H and C", "atoms_like_it_with_itself": 1, "bond_lengths_ang": {"H": [1.09, 1.09, 1.09], "C": [1.5]}, "height_over_the_clean_face's_outermost_heavy_atom_ang": 2.4, "binding_energy_eV": {"r²SCAN": 290.26, "HSE06": 290.3, "PBEsol": 290.23}, "shifts": [{"from": "free AcOH's C bonded to 3 H and C", "eV": {"r²SCAN": -1.32, "HSE06": -1.31, "PBEsol": -1.33}, "initial-state_part_in_r²SCAN_eV": -0.17, "final-state_part_in_r²SCAN_eV": -1.15}], "in_r²SCAN": {"bader_charge_without_and_with_the_hole_e": [-0.02, -1.12], "species'_gain_of_bader_electrons_with_the_hole": 0.13, "correction_for_the_hole's_images_already_included_eV": 3.01}}, {"line": "Hf 4f7/2", "atom": "Hf5", "which_is": "surface Hf bonded to 6 O, and to O of the species", "atoms_like_it_with_itself": 1, "bond_lengths_ang": {"O": [1.99, 2.09, 2.15, 2.15, 2.19, 2.33], "species O": [2.14]}, "height_over_the_clean_face's_outermost_heavy_atom_ang": -1.9, "binding_energy_eV": {"r²SCAN": 21.03, "HSE06": 21.03, "PBEsol": 20.67}, "shifts": [{"from": "the substrate's own line", "eV": {"r²SCAN": 0.18, "HSE06": 0.2, "PBEsol": 0.17}, "initial-state_part_in_r²SCAN_eV": 0.03, "final-state_part_in_r²SCAN_eV": 0.15}], "in_r²SCAN": {"bader_charge_without_and_with_the_hole_e": [2.67, 2.83], "correction_for_the_hole's_images_already_included_eV": 2.4}}, {"line": "O 1s", "atom": "O6", "which_is": "surface O bonded to H and 3 Hf", "atoms_like_it_with_itself": 1, "bond_lengths_ang": {"H": [1.0], "Hf": [2.23, 2.3, 2.33]}, "hydrogen_bonds": ["donated to O, 1.63 Å from the H"], "height_over_the_clean_face's_outermost_heavy_atom_ang": -1.5, "binding_energy_eV": {"r²SCAN": 536.27, "HSE06": 536.28, "PBEsol": 536.27}, "shifts": [{"from": "the substrate's own line", "eV": {"r²SCAN": 1.54, "HSE06": 1.56, "PBEsol": 1.39}, "initial-state_part_in_r²SCAN_eV": 0.83, "final-state_part_in_r²SCAN_eV": 0.71}], "in_r²SCAN": {"bader_charge_without_and_with_the_hole_e": [-1.38, -0.86], "correction_for_the_hole's_images_already_included_eV": 2.45}}], "agreement_of_the_functionals": {"shifts_whose_sign_they_agree_on": 8, "shifts_whose_sign_they_disagree_on": 0, "their_mean_span": "0.07 eV, or 5% of the shifts' mean size"}, "clean_face's_top_atoms'_binding_energies_in_r²SCAN_eV": ["O bonded to 2 H and Hf, 0.0 Å deep: 537.98", "Hf bonded to 6 O, 2.1 Å deep: 21.13", "O bonded to H and Hf, 0.3 Å deep: 535.97", "O bonded to H and 2 Hf, 1.0 Å deep: 536.33", "Hf bonded to 7 O, 2.6 Å deep: 21.05", "O bonded to 3 Hf, 1.7 Å deep: 534.41", "O bonded to 4 Hf, 3.0 Å deep: 535.10", "O bonded to 3 Hf, 2.3 Å deep: 534.28"], "structure": {"about": "In Å, with z along the outward normal. The atoms with lines are numbered, and the rest of the species and the slab's nearest atoms follow.", "cell_ang": [[11.87, 0.0, 0.0], [-4.945, 11.033, 0.0], [0.0, 0.0, 25.0]], "atoms": ["O1 0.00 0.00 0.00", "C2 0.10 -0.84 0.96", "O3 -0.33 -2.01 0.88", "C4 0.79 -0.36 2.20", "Hf5 0.39 -0.05 -2.10", "O6 -0.56 -2.15 -1.74", "H 1.87 -0.42 2.02", "H 0.54 -0.99 3.05", "H 0.54 0.68 2.39", "H -0.52 -2.16 -0.74", "H 0.45 -3.64 0.40", "O 1.65 1.45 -2.46", "H -2.26 -1.92 0.16", "O 1.34 -1.09 -3.65", "O -1.37 -0.18 -3.32", "O -0.74 1.75 -1.80", "O 2.16 -0.99 -1.20", "Hf -0.12 -4.24 -2.39", "Hf -2.68 -1.70 -2.53", "O -2.15 -3.66 -3.14", "H 2.65 -0.32 -0.70", "O -2.98 -1.94 -0.49", "O 0.44 -4.42 -0.17", "O 1.88 -3.58 -2.43", "H 1.97 2.66 -0.15", "Hf 0.51 3.28 -2.41", "Hf 3.09 -1.98 -2.82", "Hf -2.49 1.70 -2.83", "H 1.33 -4.88 -0.12", "O 1.18 3.28 -0.21", "O -0.11 -4.44 -4.41"]}, "run_times": ["the ground state of a slab in VASP, in PBEsol and then r²SCAN and then HSE06, with its answer to a field (152 atoms): 3,504 s on 16 vCPUs (Intel Xeon).", "a core hole of a slab in VASP, in PBEsol and then r²SCAN and then HSE06, 6 runs (152 atoms): 2,199 to 4,014 s each on 16 vCPUs (AMD EPYC, Intel Xeon)."]}